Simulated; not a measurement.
{"formula": "Rb2Ag2ThTe4", "space_group": "C2/m", "property": "Bader charges", "method": {"name": "r²SCAN+rVV10, with Bader's analysis of the density", "program": "our DFT code", "known_error": "In our tests on over 100 crystals, our DFT code's and VASP's mean charges of an element differed by 0.01 e in the median, and by about 0.3 e at most, in perchlorates, where our DFT code's match a calculation with all the electrons."}, "notes": ["Sites are numbered by element in the order of the structure's list, and are given only where an element's atoms differ by 0.05 e or more.", "A Bader charge is not an oxidation state: in a salt it's usually smaller, and in an alloy it also counts how the atoms share the space.", "Our own script averages the atoms' charges, and gives any maximum of the density on a bond between two like atoms of a non-metal or metalloid to those atoms.", "The values leave out spin–orbit coupling.", "The remaining notes are on the crystal's structure and ground state.", "r²SCAN+rVV10 puts Cu's and Ag's filled d levels too high, so such a compound's gap is typically 0.6 to 1.1 eV too narrow, and can close."], "values": {"mean_charges_e": {"Rb": 0.79, "Ag": 0.09, "Th": 2.05, "Te": -0.95}, "charges_of_unlike_sites_e": {"Te1": -0.84, "Te2": -1.06}, "mean_basin_volumes_Å3": {"Rb": 29.1, "Ag": 22.4, "Th": 23.7, "Te": 44.4}}, "structure": {"cell": {"a": 16.466, "b": 4.545, "c": 8.642, "beta": 109.68}, "sites": [["Rb", "4i", 0.135, 0, 0.5706], ["Ag", "4i", 0.3157, 0, 0.0103], ["Th", "2a", 0, 0, 0], ["Te", "4i", 0.1981, 0, 0.1963], ["Te", "4i", 0.4853, 0, 0.2427]], "relaxed_in": "r²SCAN+rVV10", "starting_structure": "a calculated one from the Alexandria database"}, "ground_state": {"method": "r²SCAN+rVV10", "program": "our DFT code", "energy_above_hull_meV_per_atom": 0, "magnetic_order": "none"}, "run_times": {"this_property": ["Our DFT code, r²SCAN+rVV10 single point with Bader charges (9 atoms, 128 k-points): 59 s on 4 vCPUs (Intel Xeon)."]}}